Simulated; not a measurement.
{"material": "amorphous SiO₂/largely crystalline HfO₂ with an oxide layer of 50% Sr and 50% Zr", "family": "dipole layers between amorphous silica and largely crystalline hafnia", "design": {"dopant": "Zr", "codopant": "Sr", "share": 50}, "added_cations_1e14_per_cm2": {"Sr": 3.63, "Zr": 3.63}, "method": "Learned potentials made this structure. NEP89 quenched the two films, and PET-MAD relaxed them, and then, with every mass set to 25 u, melted the middle of the stack at 5000 K, held it at 3200 K for 4.5 ps, cooled it to 1400 K in 9 ps and then to 100 K, and relaxed it. r²SCAN at 500 eV (PAW, Γ point, dipole correction) then relaxed it for up to 12 steps, towards 0.12 eV/Å. Atoms tagged 0 stayed where the potentials put them, and those tagged 2 moved as one body. The undoped stacks' and crystalline oxides' values were calculated beforehand in the DFT code, with the same PAW files. A threshold shift is the vacuum step of a blank, which is the same stack with a layer of HfO₂, less this stack's.", "check_against_measurements": "This method missed its check: for six elements, differences between mean shifts were 0.32 V off, where 0.25 was allowed and predicting no change gives 0.44. That supports a large change's direction, and not its size. The other quantities are unchecked. Measured with Sr alone, in other stacks: the most negative of five caps of unknown dose (Kirsch et al., Applied Physics Letters, 2008), whose shifts were 0.25 to 0.6 V in size (Sivasubramani et al., VLSI Symposium 2007). No measured shift was compared for Zr.", "limits": "There is no silicon channel, gate metal or fixed charge, and the layer was put at the interface by hand. The potentials have no explicit long-range electrostatics. PET-MAD's energies favour large dipoles more than r²SCAN's do, so it probably exaggerates differences between layers. The slab's free faces can set its gap. The melt's height is fixed by an assumed volume for each oxide, which the added thickness mostly repeats.", "note": "This is one small glass. Its step scatters from glass to glass by 0.6 to 1.2 V, depending on the layer, so only the mean of many is a prediction. A state's shares are as the DFT code divides it among the atoms, and another division would give other shares.", "zero_of_the_shifts": "The blank only adds HfO₂ to HfO₂, which should shift nothing, yet its vacuum step lies 0.26 ± 0.05 V from that of the stack with no layer, for an unknown cause. So the zero of these shifts is unsure by about that much, and those from the blank were mostly more negative than the measured ones.", "threshold_shift_of_all_cells_V": {"mean": -0.602, "standard_error": 0.078, "cells": 128, "mean_from_the_stack_with_no_layer": -0.338}, "r2SCAN": {"vacuum_step_hafnia_less_silica_eV": -1.743, "slab_gap_eV": 3.426, "highest_filled_state_shares": {"O": 0.94, "Si": 0.05, "Hf": 0.0, "Sr": 0.01, "Zr": 0.0}, "lowest_empty_state_shares": {"O": 0.39, "Si": 0.0, "Hf": 0.61, "Sr": 0.0, "Zr": 0.0}, "threshold_shift_V": 0.249, "largest_force_left_eV_per_angstrom": 0.093, "dopants": {"Sr": {"effective_coordination_number": 4.86, "oxygen_bond_angstrom": 2.507, "share_of_its_oxygens_on_Si": 0.24, "share_of_its_oxygens_on_Hf": 0.59}, "Zr": {"effective_coordination_number": 4.25, "oxygen_bond_angstrom": 2.008, "share_of_its_oxygens_on_Si": 0.13, "share_of_its_oxygens_on_Hf": 0.53}}, "Si_O_Si_bridges": 46, "oxygens_on_one_Si": 4, "O_O_bonds": 0}, "HSE06_on_that_structure": {"vacuum_step_hafnia_less_silica_eV": -1.88, "slab_gap_eV": 4.482}, "structure_from_the_learned_potentials": {"cell_angstrom": [10.5, 10.5, 29.0], "elements": "O Si Si O O Si Si O O Si O O Si O O O O O Si O O O O O O O O O Si O O Si O O O Si Si O O O Si O O O Si O O Si O O Si Si Si O Si O O O O Si O O Si Si Si O Si Si O O O O Hf Hf O Hf Hf O O O Hf Hf O O O O O O O O O O Hf O O O Hf Hf Hf O O O O O O Hf O Hf O O O O O O O O O Hf Hf Hf O O O Hf O O O Hf O O Hf Hf Hf O O Hf O O Hf O O Hf O Hf Sr O Zr O O O O O Zr O O O Zr Zr Sr O O Sr O Sr", "tags": "10001011111010010011000010101010111011110000100001011100011010100010011012111211221212221212222112122111222112121122222121111112121121222211112211111111111111111111", "positions_angstrom": [[0.832, 8.249, 9.768], [2.773, 7.508, 6.003], [5.548, 6.995, 6.807], [3.584, 1.217, 7.748], [2.424, 2.342, 9.792], [3.217, 6.475, 8.514], [10.312, 5.055, 10.523], [3.084, 3.154, 12.231], [3.661, 0.089, 10.289], [4.271, 10.242, 11.757], [8.279, 2.509, 9.134], [2.497, 7.604, 7.603], [3.216, 2.194, 13.524], [8.548, 8.969, 5.845], [0.393, 4.509, 6.582], [0.129, 9.054, 12.129], [6.854, 7.806, 7.319], [10.115, 5.268, 8.945], [3.67, 1.403, 9.34], [3.978, 8.694, 12.046], [9.142, 8.653, 8.416], [6.147, 5.694, 6.046], [2.276, 0.732, 5.616], [8.913, 0.657, 7.383], [1.318, 4.519, 10.8], [10.33, 0.14, 5.238], [0.093, 1.162, 12.338], [8.212, 4.478, 7.289], [10.02, 10.474, 11.518], [4.796, 1.503, 5.466], [9.174, 4.054, 11.109], [2.027, 4.667, 6.536], [3.299, 6.907, 10.081], [10.225, 0.052, 9.886], [5.071, 2.154, 9.717], [0.05, 9.358, 8.836], [5.324, 3.751, 9.489], [3.741, 0.674, 13.014], [5.864, 10.421, 11.839], [1.892, 7.196, 12.106], [6.69, 4.342, 6.746], [7.545, 0.778, 5.122], [4.416, 7.71, 5.851], [2.776, 3.269, 6.126], [7.23, 0.459, 11.225], [5.593, 3.934, 7.889], [2.401, 5.958, 5.568], [9.656, 5.201, 7.398], [9.346, 6.672, 6.787], [7.43, 2.047, 11.553], [8.824, 0.057, 5.85], [2.657, 3.628, 10.755], [0.606, 7.741, 11.319], [10.067, 6.481, 11.254], [1.202, 10.078, 5.943], [2.55, 5.073, 8.024], [4.798, 6.534, 8.168], [9.572, 3.823, 14.833], [3.976, 4.401, 10.119], [6.364, 1.635, 5.879], [6.645, 4.218, 10.303], [6.475, 1.238, 7.461], [7.912, 3.221, 10.555], [3.366, 1.736, 6.233], [7.773, 1.135, 8.445], [0.888, 9.844, 7.534], [3.447, 7.174, 11.694], [8.456, 7.984, 7.111], [6.737, 3.186, 5.634], [4.272, 6.172, 12.657], [7.286, 0.162, 9.628], [1.851, 8.677, 5.35], [4.257, 3.29, 19.808], [4.504, 2.194, 23.452], [0.127, 6.706, 14.026], [8.177, 3.283, 19.778], [1.013, 8.48, 19.715], [2.753, 1.046, 23.876], [2.703, 2.034, 20.114], [6.012, 1.149, 16.392], [2.751, 10.112, 22.349], [6.256, 10.11, 22.347], [5.873, 4.475, 16.609], [4.504, 3.447, 21.87], [3.631, 3.895, 17.96], [6.256, 8.737, 23.817], [9.754, 8.736, 23.828], [8.015, 8.699, 21.866], [1.039, 9.896, 18.28], [2.752, 6.298, 23.877], [4.904, 1.727, 18.762], [4.504, 0.723, 22.061], [9.751, 4.856, 22.353], [8.003, 5.975, 22.057], [6.255, 1.045, 23.875], [4.518, 9.59, 18.108], [8.0, 8.406, 19.726], [4.503, 7.445, 23.449], [2.662, 5.802, 18.256], [0.996, 8.699, 21.866], [8.006, 3.449, 21.868], [9.741, 9.815, 20.198], [6.258, 7.246, 19.974], [8.243, 4.414, 18.12], [1.003, 0.726, 22.06], [2.75, 4.858, 22.355], [4.502, 5.972, 22.062], [0.992, 3.236, 19.77], [6.274, 9.849, 20.16], [6.255, 3.487, 23.823], [2.714, 7.289, 19.796], [8.006, 0.726, 22.057], [2.808, 9.789, 20.209], [9.704, 1.157, 16.507], [1.002, 3.448, 21.873], [2.749, 8.738, 23.817], [6.254, 6.297, 23.876], [8.006, 2.193, 23.451], [6.254, 4.859, 22.352], [6.36, 5.699, 18.278], [4.505, 8.697, 21.866], [6.195, 4.32, 19.923], [7.706, 1.748, 18.587], [6.303, 0.279, 18.269], [4.558, 6.607, 18.221], [9.794, 2.075, 19.941], [9.749, 4.622, 20.222], [8.005, 7.445, 23.448], [5.087, 7.428, 15.243], [9.749, 3.485, 23.827], [9.793, 0.624, 18.404], [2.72, 0.626, 18.586], [1.0, 7.446, 23.45], [2.71, 4.648, 20.203], [9.75, 6.293, 23.878], [9.754, 10.107, 22.351], [9.753, 1.042, 23.878], [1.001, 5.973, 22.062], [4.512, 8.279, 19.711], [9.784, 7.315, 19.861], [1.081, 1.875, 18.258], [9.739, 5.925, 18.372], [2.753, 3.488, 23.828], [1.003, 2.192, 23.455], [7.932, 2.747, 16.17], [1.908, 1.942, 14.362], [5.168, 5.767, 14.483], [1.79, 8.888, 15.394], [4.301, 2.977, 14.539], [0.873, 4.577, 18.237], [8.066, 9.71, 18.152], [8.441, 10.164, 11.892], [1.106, 7.122, 15.71], [3.208, 1.24, 16.709], [2.513, 5.77, 16.175], [7.901, 6.95, 18.16], [4.626, 2.64, 16.54], [9.07, 5.614, 14.504], [1.06, 3.194, 16.131], [1.01, 7.158, 17.954], [7.087, 5.601, 14.125], [4.079, 9.588, 15.424], [9.709, 6.207, 16.347], [0.348, 0.146, 14.457]]}, "structure_after_r2SCAN": {"cell_angstrom": [10.5, 10.5, 29.0], "elements": "O Si Si O O Si Si O O Si O O Si O O O O O Si O O O O O O O O O Si O O Si O O O Si Si O O O Si O O O Si O O Si O O Si Si Si O Si O O O O Si O O Si Si Si O Si Si O O O O Hf Hf O Hf Hf O O O Hf Hf O O O O O O O O O O Hf O O O Hf Hf Hf O O O O O O Hf O Hf O O O O O O O O O Hf Hf Hf O O O Hf O O O Hf O O Hf Hf Hf O O Hf O O Hf O O Hf O Hf Sr O Zr O O O O O Zr O O O Zr Zr Sr O O Sr O Sr", "tags": "10001011111010010011000010101010111011110000100001011100011010100010011012111211221212221212222112122111222112121122222121111112121121222211112211111111111111111111", "positions_angstrom": [[0.843, 8.277, 9.776], [2.773, 7.508, 6.003], [5.548, 6.995, 6.807], [3.584, 1.217, 7.748], [2.374, 2.412, 9.669], [3.217, 6.475, 8.514], [10.296, 5.082, 10.517], [3.109, 3.107, 12.062], [3.567, 0.112, 10.267], [4.182, 10.25, 11.726], [8.293, 2.498, 9.153], [2.497, 7.604, 7.603], [3.09, 2.198, 13.379], [8.548, 8.969, 5.845], [0.393, 4.509, 6.582], [0.065, 9.091, 12.111], [6.854, 7.806, 7.319], [10.115, 5.268, 8.945], [3.626, 1.433, 9.326], [3.982, 8.683, 12.025], [9.142, 8.653, 8.416], [6.147, 5.694, 6.046], [2.276, 0.732, 5.616], [8.913, 0.657, 7.383], [1.308, 4.573, 10.797], [10.33, 0.14, 5.238], [-0.098, 1.205, 12.294], [8.212, 4.478, 7.289], [9.91, 10.478, 11.49], [4.796, 1.503, 5.466], [9.15, 4.096, 11.128], [2.027, 4.667, 6.536], [3.254, 6.916, 10.074], [10.166, 0.054, 9.867], [5.026, 2.169, 9.734], [0.05, 9.358, 8.836], [5.317, 3.756, 9.481], [3.552, 0.629, 12.97], [5.759, 10.527, 11.834], [1.851, 7.262, 12.116], [6.69, 4.342, 6.746], [7.545, 0.778, 5.122], [4.416, 7.71, 5.851], [2.776, 3.269, 6.126], [7.156, 0.476, 11.213], [5.593, 3.934, 7.889], [2.401, 5.958, 5.568], [9.656, 5.201, 7.398], [9.346, 6.672, 6.787], [7.425, 2.053, 11.57], [8.824, 0.057, 5.85], [2.636, 3.677, 10.648], [0.562, 7.778, 11.319], [10.026, 6.522, 11.194], [1.202, 10.078, 5.943], [2.55, 5.073, 8.024], [4.798, 6.534, 8.168], [9.355, 3.712, 14.537], [3.972, 4.451, 10.059], [6.364, 1.635, 5.879], [6.642, 4.206, 10.296], [6.475, 1.238, 7.461], [7.913, 3.221, 10.562], [3.366, 1.736, 6.233], [7.773, 1.135, 8.445], [0.888, 9.844, 7.534], [3.395, 7.175, 11.678], [8.456, 7.984, 7.111], [6.737, 3.186, 5.634], [4.152, 6.126, 12.624], [7.228, 0.184, 9.62], [1.851, 8.677, 5.35], [3.801, 3.214, 19.519], [4.027, 2.11, 23.155], [-0.132, 6.715, 13.796], [7.701, 3.231, 19.458], [0.538, 8.413, 19.427], [2.276, 0.962, 23.579], [2.259, 1.945, 19.78], [5.603, 0.979, 16.115], [2.274, 10.028, 22.051], [5.779, 10.026, 22.05], [5.426, 4.372, 16.368], [4.027, 3.363, 21.573], [3.161, 3.805, 17.684], [5.779, 8.653, 23.52], [9.277, 8.652, 23.531], [7.538, 8.615, 21.568], [0.55, 9.818, 17.968], [2.275, 6.214, 23.58], [4.561, 1.707, 18.48], [4.027, 0.638, 21.764], [9.274, 4.772, 22.056], [7.526, 5.891, 21.76], [5.778, 0.961, 23.578], [4.079, 9.514, 17.84], [7.555, 8.328, 19.437], [4.026, 7.361, 23.152], [2.205, 5.738, 18.052], [0.519, 8.615, 21.568], [7.529, 3.365, 21.571], [9.273, 9.749, 19.908], [5.818, 7.17, 19.669], [7.785, 4.351, 17.798], [0.526, 0.642, 21.762], [2.273, 4.774, 22.058], [4.025, 5.888, 21.765], [0.528, 3.141, 19.477], [5.813, 9.766, 19.881], [5.778, 3.403, 23.526], [2.241, 7.224, 19.568], [7.529, 0.642, 21.759], [2.326, 9.719, 19.905], [9.227, 1.052, 16.205], [0.526, 3.364, 21.576], [2.272, 8.654, 23.519], [5.776, 6.213, 23.578], [7.529, 2.108, 23.153], [5.776, 4.775, 22.055], [5.914, 5.674, 17.971], [4.028, 8.613, 21.568], [5.734, 4.27, 19.62], [7.282, 1.667, 18.28], [5.884, 0.196, 17.996], [4.082, 6.537, 18.002], [9.328, 2.02, 19.64], [9.261, 4.552, 19.925], [7.528, 7.361, 23.151], [5.045, 7.155, 15.33], [9.272, 3.401, 23.529], [9.293, 0.576, 18.102], [2.212, 0.522, 18.266], [0.523, 7.362, 23.152], [2.249, 4.569, 19.926], [9.273, 6.209, 23.58], [9.277, 10.023, 22.053], [9.276, 0.958, 23.58], [0.524, 5.889, 21.764], [4.053, 8.203, 19.432], [9.324, 7.239, 19.578], [0.616, 1.811, 17.937], [9.276, 5.85, 18.074], [2.276, 3.403, 23.531], [0.526, 2.108, 23.158], [7.536, 2.638, 15.655], [1.73, 2.115, 14.148], [4.99, 5.532, 14.431], [1.638, 8.808, 15.222], [4.194, 2.96, 14.363], [0.421, 4.522, 17.995], [7.622, 9.621, 17.86], [8.335, 10.111, 11.852], [0.771, 7.109, 15.499], [2.8, 1.14, 16.434], [2.082, 5.684, 15.964], [7.47, 6.9, 17.853], [4.25, 2.505, 16.362], [8.857, 5.486, 14.169], [0.78, 3.31, 15.886], [0.569, 7.097, 17.706], [6.871, 5.257, 13.973], [3.958, 9.334, 15.231], [9.347, 6.088, 16.044], [0.296, 0.21, 14.405]]}, "run_times": ["melt and quench of 2 cells with the learned potential PET-MAD, 64 runs (164 atoms): 3,184 to 4,962 s each on 4 vCPUs (AMD EPYC, Intel Xeon).", "r²SCAN relaxation, 128 runs (164 atoms): 120 to 1,260 s each on 16 vCPUs (AMD EPYC, Intel Xeon).", "HSE06 single point, 4 runs (164 atoms): 461 to 1,024 s each on 16 vCPUs (AMD EPYC, Intel Xeon)."]}